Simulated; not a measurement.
{"formula": "MgAu2In", "space_group": "P2/m", "property": "Mössbauer parameters", "of": {"nucleus": "197Au"}, "method": {"name": "r²SCAN", "program": "dft", "known_error": "Those of linear gold(I) were 11 to 38% too small, and those of square-planar gold(III) up to 1.9 mm/s off, most of all where the measured one is near zero."}, "notes": ["Spin–orbit coupling is left out, which can move the gradients at and beside Au and In. In our tests it moved some heavy elements' by next to nothing, and Bi's in Bi₂Se₃ by over half.", "The line was fitted to shifts from −1.47 to +2.45 mm/s, so one outside that range may be further off."], "caution": "The crystal's structure or ground state is in some doubt; see the notes after the results.", "structure": {"cell": {"a": 3.414, "b": 3.415, "c": 6.465, "beta": 90.46}, "sites": [["Mg", "1a", 0, 0, 0], ["Au", "2n", 0.4946, 0.5, 0.7718], ["In", "1c", 0, 0, 0.5]], "relaxed_in": "r²SCAN", "starting_structure": "a calculated one from the Alexandria database"}, "values": {"sites": {"Au": {"isomer_shift_mm_per_s": null, "quadrupole_splitting_mm_per_s": -0.91, "Vzz_1e21_V_per_m2": -8.55, "asymmetry": 0.02, "Vzz_axis": "along c (towards a neighbouring Au)"}}}, "ground_state": {"method": "r²SCAN", "program": "dft", "energy_above_hull_meV_per_atom": 51, "magnetic_order": "none"}, "notes_on_the_results": {"notes": ["The parameters are for atoms at rest. Velocities are for the γ ray of 77.3 keV. The splitting has the sign of eQVzz, for the ground level's tabulated quadrupole moment Q of +547 mb (Stone, IAEA, INDC(NDS)-0833, 2021).", "At Au the isomer shift comes out as +3.62 mm/s.", "By Löwdin's projections in the DFT code, Au's d orbitals hold 9.76 electrons, and dxy + dx²−y² − (dxz + dyz)/2 − dz² is 0.00, with z along the axis of Vzz. These counts move charge from anions to cations, so they compare only between sites with like neighbours, and to about 0.03 electron. A positive imbalance makes Vzz more positive, but uneven p orbitals, which aren't counted, often outweigh it.", "The isomer shift is against a source in Pt, from the density at the nucleus by a straight line that is fitted to the measured shifts of 12 sites. It misses those by nearly a fifth of their range, so the shift isn't given as a value.", "The remaining notes are on the crystal's structure and ground state.", "The crystal's structure is within 0.1 Å of space group P4/mmm.", "Another structure of this formula, one built by analogy with a form of MgAu₂Ga, in space group P6_3/mmc, lies 21 meV per atom below the crystal."]}, "run_times": {"this_property": ["r²SCAN single point with electric field gradients (4 atoms, 13,248 k-points): 49 s on 16 vCPUs (Intel Xeon).", "r²SCAN single point with electric field gradients on a coarser k-mesh as a check (4 atoms, 5,202 k-points): 64 s on 4 vCPUs (Intel Xeon).", "r²SCAN single point (4 atoms, 2,744 k-points): 14 s on 16 vCPUs (AMD EPYC).", "Together these used 21 vCPU-minutes."]}}